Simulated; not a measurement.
{"what": "The passage of one Y atom through monolayer 1H-MoSe₂ with one Se vacancy in the upper face.", "series": ["Metals through monolayer 1H-MoSe₂ with one Se vacancy in the upper face (the metal changes)", "Y through openings in monolayer 1H-MoSe₂ (the opening changes)", "Y through sheets with one chalcogen vacancy in the upper face (the sheet changes)"], "method": "Plane-wave PAW DFT in our DFT code, with a smooth cutoff about 450 eV, Gaussian smearing of 0.01 eV, a dipole correction and a search for lower electronic states at each minimum and top. Structures, and every value that names no other method, are from r²SCAN+rVV10 on Γ alone, at its own lattice constant. The values of HSE06+rVV10, rev-vdW-DF2, RPBE are single points at those structures, and not their own minima or saddles. HSE06's rVV10 has our DFT code's own fitted damping. RPBE has no dispersion. Each value under energies includes the change that r²SCAN+rVV10 gave on a Γ-centred 3×3 k-mesh. The periodic cell is neutral, with one guest, and the sheet free-standing, with no substrate, metal film or field. Energies are static, with no zero-point or thermal terms, and with collinear spin and no spin–orbit coupling.", "search": "The learned potential PET-MAD-S 1.6 proposed the structures: it dropped the atom on up to ten spots of each face (or of one, where they're alike) and put it at 16 random places in the sheet, all within 2.5 Å of the defect's middle, and relaxed 13 ways through, of which 2 had their minima relaxed in DFT. The minima and tops given here were then relaxed in r²SCAN+rVV10, with every atom free and the cell fixed, the tops by a climbing elastic band. The atom was also dropped into the widest channel in r²SCAN+rVV10 itself. The path is the lowest over all those hops, which may be joined through copies by symmetry. Hops that looked far lower than the highest weren't climbed. No path was tried on which the atom stays behind in place of one of the sheet's, so a lower route may exist.", "lab_check": "The barriers are unchecked, as we found no measured one for a metal's passage through a known opening. Against related measurements, mostly on supported sheets or bulk crystals, r²SCAN+rVV10 missed two of our marks. Taking a top under the free atom's energy plus 0.3 eV as passable, it gave 4 of 5 reported outcomes (3 of them inferred with DFT's help), but not the only one that was blocked, Au at bilayer silica. For K on graphene it gave a binding 46% (0.46 eV) stronger, and a height just over 7% lower, than those on graphite, against marks of 25% and 7%. It met our marks on 6 bond lengths in graphene's holes (1.2% off on average; 4 are EXAFS fits of N-doped carbon powders) and on adatoms' sites and magnetism (5 of 6 right, but not Co's site).", "known_errors": "The search can miss a lower path or minimum. A second one, with other random starts and twice the effort, moved 5 of 58 random cases' barriers by over 0.1 eV: one down by 0.4 eV (53%), and four up by 8 to 14%. Another learned potential led DFT to a barrier over 0.1 eV lower in 2 of 27 (by 4 to 5%), and to such a deeper minimum in 1 of 28 (by 7% of its binding). Cells about twice as large moved 10 barriers by 0.05 eV on average (1.5% of their mean, but 45% of the smallest), and their binding energies by up to 7%, though the cases that depend most on the k-mesh weren't among them. In 4 cases VASP, on the same structures, differed by up to 0.02 eV in the barrier (at most 8%) and up to 0.13 eV in the binding energy (29% of that one).", "definitions": "A minimum counts if the guest has pulled none of the sheet's atoms from its place and lies within 3.3 Å of the defect's axis, or else only where no other was found. A landing is the lowest such one that an atom dropped from that side relaxed into, which can lie within the sheet, or at which the proposed paths stopped at over 2.2 Å from the middle on that side, if the way from there has the same top. A barrier is the path's top over that landing, so it leaves out the energy to get away again afterwards. The binding energy is the free atom's and the empty sheet's, less that of the deepest minimum that counts, which needn't lie on the path. A height is over the sheet's middle plane, as that lies about the atom. The solid metal is hcp Y.", "empty_sheet": {"cell": "Mo27Se53", "unstrained_lattice_constant_A": 3.304, "faces_are_alike": false, "widest_straight_channel_radius_to_the_nuclei_A": 1.83, "cell_moment_muB": {"r²SCAN+rVV10": 0.0, "HSE06+rVV10": 0.0, "rev-vdW-DF2": 0.0, "RPBE": 0.0}, "highest_filled_and_lowest_empty_level_from_the_upper_vacuum_eV": {"r²SCAN+rVV10": [-5.6, -4.42], "HSE06+rVV10": [-5.84, -4.23]}, "about": "This is the lowest form that was found from starts near the plain cut. One whose atoms have hopped to other sites could be lower.", "largest_move_as_the_opening_relaxed_A": 0.16}, "free_atom_moment_muB": {"r²SCAN+rVV10": 1.0, "HSE06+rVV10": 1.0, "rev-vdW-DF2": 1.0, "RPBE": 1.0}, "energies": {"barrier_from_above_eV": {"r²SCAN+rVV10": 4.98, "HSE06+rVV10": 4.63, "rev-vdW-DF2": 4.84, "RPBE": 4.97}, "barrier_from_below_eV": {"r²SCAN+rVV10": 2.03, "HSE06+rVV10": 1.66, "rev-vdW-DF2": 1.78, "RPBE": 2.03}, "binding_energy_eV": {"r²SCAN+rVV10": 5.86, "HSE06+rVV10": 6.17, "rev-vdW-DF2": 5.51, "RPBE": 4.73}, "top_over_the_free_atom_eV": {"r²SCAN+rVV10": -0.88, "HSE06+rVV10": -1.54, "rev-vdW-DF2": -0.67, "RPBE": 0.25}, "deepest_minimum_over_the_solid_metal_eV": {"r²SCAN+rVV10": -1.52}, "top_over_the_solid_metal_eV": {"r²SCAN+rVV10": 3.45}, "deepest_minimum_over_an_adatom_on_the_perfect_sheet_eV": {"r²SCAN+rVV10": -3.7, "HSE06+rVV10": -4.1, "rev-vdW-DF2": -3.47, "RPBE": -3.33}, "top_over_an_adatom_on_the_perfect_sheet_eV": {"r²SCAN+rVV10": 1.28, "HSE06+rVV10": 0.54, "rev-vdW-DF2": 1.37, "RPBE": 1.64}}, "agreement": {"barrier_from_above": "The 4 functionals span 0.35 eV (7% of r²SCAN+rVV10's value), and agree on the sign.", "binding_energy": "The 4 functionals span 1.44 eV (25% of r²SCAN+rVV10's value), and agree on the sign.", "top_over_the_free_atom": "The 4 functionals span 1.79 eV (203% of r²SCAN+rVV10's value), and differ in sign."}, "rates": {"about": "log₁₀ of the passages a second of an atom at the upper landing, by Arrhenius's law with an assumed, and not calculated, attempt frequency of 10¹³ per second. It leaves out getting away on the far side, and the atom's leaving by easier ways.", "at_100_C": {"r²SCAN+rVV10": -54.3, "HSE06+rVV10": -49.5, "rev-vdW-DF2": -52.4, "RPBE": -54.1, "spread_in_decades": 4.7}, "at_400_C": {"r²SCAN+rVV10": -24.3, "HSE06+rVV10": -21.7, "rev-vdW-DF2": -23.2, "RPBE": -24.2, "spread_in_decades": 2.6}}, "landing_from_above": {"height_A": 2.25, "nearest_neighbours_A": {"Mo": [2.9, 2.91, 3.02], "Se": [3.05, 3.06, 3.22, 3.26]}, "guest_hirshfeld_moment_muB": 0.18, "guest_bader_charge_e": 1.55, "largest_move_of_a_sheet_atom_A": 0.13, "cell_moment_muB": {"r²SCAN+rVV10": 1.0, "HSE06+rVV10": 1.0, "rev-vdW-DF2": 1.0, "RPBE": 1.0}, "highest_filled_and_lowest_empty_level_from_the_upper_vacuum_eV": {"r²SCAN+rVV10": [-4.71, -4.18], "HSE06+rVV10": [-4.99, -4.01]}}, "landing_from_below": {"height_A": -3.36, "nearest_neighbours_A": {"Se": [2.63, 2.68, 2.69]}, "guest_hirshfeld_moment_muB": 0.76, "guest_bader_charge_e": 1.38, "largest_move_of_a_sheet_atom_A": 0.16, "cell_moment_muB": {"r²SCAN+rVV10": 3.0, "HSE06+rVV10": 3.0, "rev-vdW-DF2": 3.0, "RPBE": 3.0}, "highest_filled_and_lowest_empty_level_from_the_upper_vacuum_eV": {"r²SCAN+rVV10": [-4.52, -4.17], "HSE06+rVV10": [-4.64, -3.99]}}, "top_of_the_path": {"height_A": -0.89, "nearest_neighbours_A": {"Se": [2.51, 2.7, 2.73, 2.83], "Mo": [2.69, 3.03, 3.13, 3.49]}, "guest_hirshfeld_moment_muB": 0.11, "guest_bader_charge_e": 1.63, "sheet_bonds_opened": ["Mo–Se from 2.52 to 3.92 Å", "Mo–Se from 2.51 to 5.18 Å"], "sheet_bonds_made": ["Mo–Se from 4.05 to 2.56 Å", "Mo–Se from 4.09 to 2.59 Å"], "largest_move_of_a_sheet_atom_A": 1.69, "cell_moment_muB": {"r²SCAN+rVV10": 1.0, "HSE06+rVV10": 1.0, "rev-vdW-DF2": 1.0, "RPBE": 1.0}, "highest_filled_and_lowest_empty_level_from_the_upper_vacuum_eV": {"r²SCAN+rVV10": [-5.15, -4.62], "HSE06+rVV10": [-5.45, -4.48]}, "energy_of_bending_the_sheet_alone_eV": 6.48}, "path": {"about": "From above to below, in r²SCAN+rVV10, without the finer mesh. Energies count from the landing from above, and the images' include the smearing's entropy.", "steps": [{"minimum_eV": 0.0, "height_A": 2.25, "nearest_neighbours_A": {"Mo": [2.9, 2.91, 3.02], "Se": [3.05, 3.06, 3.22, 3.26]}}, {"hop": "climbed", "top_eV": 4.95, "images_height_A": [2.25, 2.29, 1.86, 1.14, 0.14, -0.23, -0.89, -1.28, -1.7], "images_eV": [0.0, 1.64, 3.14, 4.4, 4.69, 4.87, 4.95, 4.66, 4.13], "images_cell_moment_muB": [1.0, 1.0, 1.0, 1.0, 1.0, 1.0, 1.0, 1.0, 1.0]}, {"minimum_eV": 4.13, "height_A": -1.7, "nearest_neighbours_A": {"Se": [2.51, 2.65, 2.65, 2.82], "Mo": [2.94, 3.33, 3.37]}}, {"hop": "climbed", "top_eV": 4.27, "images_height_A": [-1.7, -2.22, -2.7, -3.03, -3.26, -3.43], "images_eV": [4.13, 4.27, 3.74, 3.3, 3.21, 2.95], "images_cell_moment_muB": [1.0, 1.0, 1.0, 1.0, 1.0, 3.0]}, {"minimum_eV": 2.95, "height_A": -3.43, "nearest_neighbours_A": {"Se": [2.67, 2.7, 2.75], "Mo": [3.38]}}, {"hop": "climbed", "top_eV": 3.24, "images_height_A": [-3.43, -3.45, -3.46, -3.38, -3.36], "images_eV": [2.95, 3.07, 3.24, 3.05, 2.94], "images_cell_moment_muB": [3.0, 3.0, 3.0, 3.0, 3.0]}, {"minimum_eV": 2.94, "height_A": -3.36, "nearest_neighbours_A": {"Se": [2.63, 2.68, 2.69]}}], "crosses_this_far_from_the_axis_A": 2.0}, "structures": {"about": "Cartesian positions in Å, from r²SCAN+rVV10, of the guest and of 24 of the sheet's atoms about its way.", "cell": [[14.866, 8.583, 0.0], [-14.866, 8.583, 0.0], [0.0, 0.0, 17.0]], "empty": ["Mo 3.26 -1.88 -0.04", "Mo 1.57 0.90 -0.10", "Se 3.19 0.00 1.62", "Se 3.29 0.02 -1.70", "Mo -1.57 0.90 -0.10", "Se 0.00 0.00 -1.81", "Se -1.60 2.76 1.62", "Se -1.66 2.84 -1.70", "Mo 0.00 3.77 -0.04", "Se 1.60 2.76 1.62", "Se 1.66 2.84 -1.70", "Mo -1.64 -4.75 0.00", "Se 0.00 -5.70 1.67", "Se 0.00 -5.73 -1.64", "Mo -3.26 -1.88 -0.04", "Se -1.59 -2.76 1.62", "Se -1.63 -2.86 -1.70", "Mo 1.64 -4.75 0.00", "Mo 0.00 -1.81 -0.10", "Se 1.59 -2.76 1.62", "Se 1.63 -2.86 -1.70", "Se -4.91 -2.83 1.65", "Se -3.19 0.00 1.62", "Se -3.29 0.02 -1.70"], "landing_from_above": ["Y -0.15 -0.11 2.09", "Mo 3.29 -1.92 -0.05", "Mo 1.59 0.93 -0.15", "Se 3.16 -0.02 1.61", "Se 3.33 -0.01 -1.73", "Mo -1.61 0.99 -0.18", "Se 0.00 0.00 -1.84", "Se -1.59 2.78 1.62", "Se -1.66 2.93 -1.75", "Mo -0.02 3.81 -0.05", "Se 1.56 2.76 1.61", "Se 1.65 2.89 -1.73", "Mo -1.64 -4.75 0.00", "Se 0.01 -5.70 1.67", "Se 0.00 -5.73 -1.64", "Mo -3.29 -1.90 -0.04", "Se -1.58 -2.76 1.62", "Se -1.69 -2.89 -1.73", "Mo 1.65 -4.75 0.00", "Mo 0.04 -1.90 -0.18", "Se 1.61 -2.77 1.61", "Se 1.71 -2.91 -1.75", "Se -4.92 -2.84 1.66", "Se -3.17 0.01 1.62", "Se -3.34 -0.02 -1.72"], "landing_from_below": ["Y -1.61 -0.93 -3.48", "Mo 3.30 -1.89 -0.04", "Mo 1.69 0.98 -0.14", "Se 3.21 0.01 1.62", "Se 3.39 0.01 -1.71", "Mo -1.64 0.94 -0.21", "Se 0.13 0.08 -1.79", "Se -1.59 2.72 1.57", "Se -1.66 2.93 -1.75", "Mo 0.01 3.80 -0.04", "Se 1.61 2.78 1.62", "Se 1.71 2.93 -1.71", "Mo -1.65 -4.80 -0.02", "Se 0.00 -5.69 1.66", "Se 0.02 -5.77 -1.65", "Mo -3.32 -1.92 -0.10", "Se -1.60 -2.77 1.53", "Se -1.69 -2.99 -1.77", "Mo 1.64 -4.75 -0.01", "Mo 0.00 -1.89 -0.21", "Se 1.56 -2.74 1.57", "Se 1.71 -2.90 -1.75", "Se -4.91 -2.83 1.63", "Se -3.20 0.00 1.53", "Se -3.43 0.04 -1.77"], "top_of_the_path": ["Y -0.55 -2.38 -1.16", "Mo 3.68 -2.10 0.07", "Mo 1.68 1.44 -0.15", "Se 3.08 0.01 1.65", "Se 3.32 -0.01 -1.61", "Mo -1.60 0.98 -0.21", "Se 0.12 0.27 -1.88", "Se -1.57 2.74 1.58", "Se -1.68 2.94 -1.73", "Mo 0.00 3.89 -0.05", "Se 1.58 2.99 1.71", "Se 1.69 3.20 -1.84", "Mo -1.84 -4.95 -0.21", "Se -0.10 -5.66 1.54", "Se -0.01 -5.75 -1.76", "Mo -3.52 -1.95 -0.27", "Se -1.70 -2.88 1.23", "Se -2.51 -3.33 -2.41", "Mo 1.68 -4.83 -0.07", "Mo 1.46 -0.96 -0.08", "Se 1.66 -2.86 1.57", "Se 2.05 -2.93 -1.77", "Se -4.95 -2.87 1.59", "Se -3.17 -0.10 1.46", "Se -3.36 0.05 -1.81"]}, "run_times": ["relaxation with r²SCAN+rVV10 in our DFT code (3 atoms): 7 s on 8 vCPUs (AMD EPYC).", "starting structures, relaxed by the learned potential PET-MAD-S 1.6 (80 atoms): 46 s on 4 vCPUs (AMD EPYC).", "r²SCAN+rVV10 relaxations in our DFT code, with searches for lower electronic states, 21 runs (80 to 81 atoms): 147 to 1,346 s each on 16 vCPUs (AMD EPYC, AMD EPYC 9755, Intel Xeon).", "a search for resting places and paths, by the learned potential PET-MAD-S 1.6 (81 atoms): 1,303 s on 8 vCPUs (AMD EPYC).", "r²SCAN+rVV10 climbing elastic band in our DFT code, with a search for lower electronic states at its top, 4 runs (81 atoms): 1,471 to 3,533 s each on 16 vCPUs (AMD EPYC, Intel Xeon).", "single points in our DFT code, with searches for lower electronic states, by r²SCAN+rVV10, rev-vdW-DF2, RPBE, 5 runs (1 to 81 atoms): 77 to 1,662 s each on 16 vCPUs (AMD EPYC, Intel Xeon).", "HSE06+rVV10 single point in our DFT code, started from r²SCAN+rVV10's, with searches for lower electronic states, 3 runs (81 atoms): 2,698 to 12,349 s each on 16 vCPUs (AMD EPYC 9755).", "single points in our DFT code, with searches for lower electronic states, by r²SCAN+rVV10 (80 atoms): 470 s on 16 vCPUs (Intel Xeon).", "HSE06+rVV10 single point in our DFT code, started from r²SCAN+rVV10's, with searches for lower electronic states (1 atoms): 18 s on one H200.", "HSE06+rVV10 single point in our DFT code, started from r²SCAN+rVV10's, with searches for lower electronic states (80 atoms): 50 s on one H100.", "r²SCAN+rVV10 relaxation of the solid metal in our DFT code (2 atoms): 39 s on 8 vCPUs (AMD EPYC)."]}